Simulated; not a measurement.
{"formula": "Zr8C3N2", "space_group": "C2/m", "property": "Bader charges", "method": {"name": "r²SCAN, with Bader's analysis of the density", "program": "our DFT code", "known_error": "In our tests on over 100 crystals, our DFT code's and VASP's mean charges of an element differed by 0.01 e in the median, and by about 0.3 e at most, in perchlorates, where our DFT code's match a calculation with all the electrons."}, "notes": ["Sites are numbered by element in the order of the structure's list, and are given only where an element's atoms differ by 0.05 e or more.", "A Bader charge is not an oxidation state: in a salt it's usually smaller, and in an alloy it also counts how the atoms share the space.", "Our own script averages the atoms' charges, and gives any maximum of the density on a bond between two like atoms of a non-metal or metalloid to those atoms.", "Electrons between the atoms, as in an electride, count as an atom's unless the density has a maximum there."], "structure": {"cell": {"a": 11.428, "b": 6.597, "c": 5.742, "beta": 109.82}, "sites": [["Zr", "4i", 0.1203, 0, 0.7411], ["Zr", "4i", 0.3761, 0, 0.2734], ["Zr", "8j", 0.1249, 0.2419, 0.2638], ["C", "2a", 0, 0, 0], ["C", "4h", 0, 0.2507, 0.5], ["N", "4i", 0.2501, 0, 0.5012]], "relaxed_in": "r²SCAN", "starting_structure": "a calculated one from the Alexandria database"}, "values": {"mean_charges_e": {"Zr": 1.34, "C": -2.27, "N": -1.97}, "charges_of_unlike_sites_e": {"Zr1": 1.43, "Zr2": 1.09, "Zr3": 1.43, "C1": -2.35, "C2": -2.23}, "mean_basin_volumes_Å3": {"Zr": 16.6, "C": 14.9, "N": 13.0}}, "ground_state": {"method": "r²SCAN", "program": "our DFT code", "energy_above_hull_meV_per_atom": 27, "magnetic_order": "none"}, "run_times": {"this_property": ["Our DFT code, r²SCAN single point with Bader charges (13 atoms, 448 k-points): 10 s on 16 vCPUs (AMD EPYC)."]}}